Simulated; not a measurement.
{"formula": "La2GeNbN5", "space_group": "Cmc2_1", "property": "Bader charges", "method": {"name": "r²SCAN, with Bader's analysis of the density", "program": "our DFT code", "known_error": "In our tests on over 100 crystals, our DFT code's and VASP's mean charges of an element differed by 0.01 e in the median, and by about 0.3 e at most, in perchlorates, where our DFT code's match a calculation with all the electrons."}, "notes": ["Sites are numbered by element in the order of the structure's list, and are given only where an element's atoms differ by 0.05 e or more.", "A Bader charge is not an oxidation state: in a salt it's usually smaller, and in an alloy it also counts how the atoms share the space.", "Our own script averages the atoms' charges, and gives any maximum of the density on a bond between two like atoms of a non-metal or metalloid to those atoms."], "structure": {"cell": {"a": 3.26, "b": 14.767, "c": 10.364}, "sites": [["La", "4a", 0, 0.1123, 0], ["La", "4a", 0, 0.1254, 0.3846], ["Ge", "4a", 0, 0.4471, 0.2379], ["Nb", "4a", 0, 0.2185, 0.6714], ["N", "4a", 0, 0.0448, 0.6447], ["N", "4a", 0, 0.2873, 0.0415], ["N", "4a", 0, 0.3209, 0.303], ["N", "4a", 0, 0.3438, 0.6887], ["N", "4a", 0, 0.4992, 0.8976]], "relaxed_in": "r²SCAN", "starting_structure": "a calculated one from the Alexandria database"}, "values": {"mean_charges_e": {"La": 1.94, "Ge": 1.92, "Nb": 2.34, "N": -1.63}, "charges_of_unlike_sites_e": {"N1": -1.62, "N2": -1.62, "N3": -1.68, "N4": -1.56, "N5": -1.66}, "mean_basin_volumes_Å3": {"La": 17.9, "Ge": 9.1, "Nb": 10.4, "N": 13.9}}, "ground_state": {"method": "r²SCAN", "program": "our DFT code", "energy_above_hull_meV_per_atom": 67, "magnetic_order": "none"}, "notes_on_the_results": {"notes": ["The remaining notes are on the crystal's structure and ground state.", "At its size, the gap in r²SCAN is typically 20 to 40% too narrow, by our tests, and can be under half the real one."]}, "run_times": {"this_property": ["Our DFT code, r²SCAN single point with Bader charges (18 atoms, 160 k-points): 58 s on 4 vCPUs (AMD EPYC)."]}}